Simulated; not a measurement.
{"formula": "C4H2KN3O", "space_group": "P2_1/c", "property": "Bader charges", "method": {"name": "r²SCAN+rVV10, with Bader's analysis of the density", "program": "our DFT code", "known_error": "In our tests on over 100 crystals, our DFT code's and VASP's mean charges of an element differed by 0.01 e in the median, and by about 0.3 e at most, in perchlorates, where our DFT code's match a calculation with all the electrons."}, "notes": ["Sites are numbered by element in the order of the structure's list, and are given only where an element's atoms differ by 0.05 e or more.", "A Bader charge is not an oxidation state: in a salt it's usually smaller, and in an alloy it also counts how the atoms share the space.", "Our own script averages the atoms' charges, and gives any maximum of the density on a bond between two like atoms of a non-metal or metalloid to those atoms.", "The remaining notes are on the crystal's structure and ground state.", "The gap in r²SCAN+rVV10 is typically 20 to 30% too narrow, by our tests."], "values": {"mean_charges_e": {"K": 0.88, "C": 0.89, "O": -1.29, "N": -1.36, "H": 0.48}, "charges_of_unlike_sites_e": {"C1": 1.51, "C2": 0.91, "C3": 0.23, "C4": 0.88, "N1": -1.39, "N2": -1.32, "N3": -1.38, "H1": 0.5, "H2": 0.45}, "mean_basin_volumes_Å3": {"K": 19.7, "C": 8.8, "O": 16.6, "N": 20.5, "H": 3.3}}, "structure": {"cell": {"a": 8.175, "b": 3.748, "c": 19.017, "beta": 94.06}, "sites": [["K", "4e", 0.153, 0.1825, 0.0962], ["C", "4e", 0.167, 0.229, 0.325], ["C", "4e", 0.2432, 0.5616, 0.9365], ["C", "4e", 0.2938, 0.0992, 0.3757], ["C", "4e", 0.4592, 0.1428, 0.3656], ["O", "4e", 0.0183, 0.1936, 0.3365], ["N", "4e", 0.1932, 0.6939, 0.9861], ["N", "4e", 0.2111, 0.117, 0.7655], ["N", "4e", 0.4038, 0.6873, 0.1459], ["H", "4e", 0.124, -0.0146, 0.7342], ["H", "4e", 0.3293, 0.0621, 0.758]], "relaxed_in": "r²SCAN+rVV10", "starting_structure": "a measured one from the Crystallography Open Database"}, "ground_state": {"method": "r²SCAN+rVV10", "program": "our DFT code", "energy_above_hull_meV_per_atom": 193, "magnetic_order": "none"}, "notes_on_the_results": {"notes": ["The basins leave out 4% of the cell, where the density is under 0.001 electrons per bohr³."]}, "run_times": {"this_property": ["Our DFT code, r²SCAN+rVV10 single point with Bader charges (44 atoms, 72 k-points): 21 s on 16 vCPUs (AMD EPYC)."]}}